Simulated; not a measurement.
{"formula": "CuGa2O4", "space_group": "I4_1/amd", "property": "Bader charges", "method": {"name": "r²SCAN+U (U = 3 eV on Cu), with Bader's analysis of the density", "program": "our DFT code", "known_error": "In our tests on over 100 crystals, our DFT code's and VASP's mean charges of an element differed by 0.01 e in the median, and by about 0.3 e at most, in perchlorates, where our DFT code's match a calculation with all the electrons."}, "notes": ["A Bader charge is not an oxidation state: in a salt it's usually smaller, and in an alloy it also counts how the atoms share the space.", "Our own script averages the atoms' charges, and gives any maximum of the density on a bond between two like atoms of a non-metal or metalloid to those atoms.", "The remaining notes are on the crystal's structure and ground state.", "In our tests on ten oxides and oxychlorides of divalent Cu, the gap in r²SCAN with a U missed measured ones by 0.4 eV on average, and was from 1.0 too narrow to 0.4 too wide.", "r²SCAN+U can choose the wrong magnetic order, or give one to a crystal that really has none.", "With a U, an order of the d orbitals can distort a crystal far more than it really does."], "caution": "The crystal's structure or ground state is in some doubt; see the notes after the results.", "values": {"mean_charges_e": {"Cu": 1.25, "Ga": 1.98, "O": -1.3}, "mean_basin_volumes_Å3": {"Cu": 10.8, "Ga": 6.9, "O": 11.7}}, "structure": {"origin_choice": 2, "cell": {"a": 6.036, "c": 7.85}, "sites": [["Cu", "4a", 0, 0.75, 0.125], ["Ga", "8d", 0, 0, 0.5], ["O", "16h", 0, 0.0335, 0.2494]], "relaxed_in": "r²SCAN+U (U = 3 eV on Cu)", "starting_structure": "a calculated one from the Alexandria database"}, "ground_state": {"method": "r²SCAN+U", "program": "our DFT code", "energy_above_hull_meV_per_atom": 51, "magnetic_order": "antiferromagnetic"}, "notes_on_the_results": {"notes": ["The remaining notes are on the crystal's structure and ground state.", "The crystal's relaxation began in space group Fd-3m with 14 atoms in the primitive cell, and didn't keep that symmetry.", "Another structure of this formula, one from the Materials Project in space group Imma, lies 35 meV per atom below the crystal."]}, "run_times": {"this_property": ["Our DFT code, r²SCAN+U single point with Bader charges (28 atoms, 144 k-points, spin-polarised): 41 s on 16 vCPUs (AMD EPYC)."]}}